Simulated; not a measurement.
{"formula": "BaCuN", "space_group": "C2/c", "property": "Seebeck coefficient against doping and temperature", "of": {"carriers": "electrons"}, "method": {"name": "Boltzmann equation at a constant relaxation time, on HSE06's bands with spin–orbit coupling, as our own script fitted them to its levels and r²SCAN's", "program": "The DFT code and BoltzTraP2 26.3.1", "known_error": "In our tests on five undoped semimetals at 300 K, it had the wrong sign in two, and missed the measured coefficients by 8 to 79 μV/K, while it gave another, Fe₂VAl, a false gap of about 1 eV. In later tests with the DFT code on ScAs and WSi₂, whose bands overlap by over 1 eV, it had the right signs, and missed their small coefficients by up to 7 μV/K. In our tests on 16 doped crystals with gaps under 1 eV in r²SCAN, it missed 66 measured coefficients by 20 μV/K in the median, and nine in ten by under 70."}, "notes": ["BoltzTraP2 interpolated the bands from 146 k-points that symmetry leaves distinct, and misses further points near the edges by about 2 meV.", "The undoped values hang on the gap, and the coefficient above all on the assumption that electrons and holes have the same relaxation time. At 300 K they hold only for a perfect crystal, since a real one's defects can outnumber so few carriers. At 300 K the coefficient can be tens of μV/K off, since the sums count no state over 18 kT from the Fermi level.", "Each mass is that of one parabolic band with as many electrons and the same conductivity or Seebeck coefficient. Those are of the electrons alone, and count the undoped crystal's own among them.", "The values without an axis are for grains of all orientations side by side. In so low a symmetry the axes are the conductivity's principal ones, which are found anew at each doping and temperature.", "While one sign of carrier conducts, the coefficient depends on how the relaxation time changes with energy, and not on its length. The second set of values has scattering in proportion to the density of states, which in doped crystals missed measurements by more, nearly always falling short, and sometimes had the wrong sign.", "The highest power factor is sought among the dopings of 10¹⁷ to 10²¹ per cm³ that give the coefficient the carriers' own sign, and leave the Fermi level within 0.5 eV of the gap.", "Doping only moves the Fermi level in the static crystal's bands, which is crude at 10²¹ per cm³. Phonon drag and polarons are left out, and whether the crystal can be so doped or so heated isn't calculated."], "caution": "Some of these results are doubtful; see the notes after them.", "values": {"net_doping_per_cm3": [1e+18, 1e+19, 1e+20, 1e+21], "seebeck_coefficient_microvolt_per_K": {"300 K": [-344, -159, -46, null], "600 K": [-422, -241, -89, null], "900 K": [-295, -284, -127, null]}, "seebeck_coefficient_with_scattering_by_density_of_states_microvolt_per_K": {"300 K": [-296, -119, -21, null], "600 K": [-376, -189, -46, null], "900 K": [-330, -232, -72, null]}, "seebeck_coefficient_by_axis_microvolt_per_K": {"best conducting": {"300 K": [-342, -157, -44, null], "600 K": [-420, -238, -86, null], "900 K": [-294, -279, -122, null]}, "second": {"300 K": [-345, -159, -46, null], "600 K": [-422, -241, -89, null], "900 K": [-303, -285, -126, null]}, "third": {"300 K": [-347, -162, -49, null], "600 K": [-426, -246, -96, null], "900 K": [-284, -291, -137, null]}}, "conductivity_over_relaxation_time_1e18_per_ohm_m_s": {"300 K": [0.09, 0.89, 7.3, null], "600 K": [0.087, 0.82, 7.1, null], "900 K": [0.24, 0.8, 6.8, null]}, "conductivity_over_relaxation_time_by_axis_1e18_per_ohm_m_s": {"best conducting": {"300 K": [0.11, 1.1, 8.8, null], "600 K": [0.11, 1.0, 8.4, null], "900 K": [0.29, 0.97, 7.9, null]}, "second": {"300 K": [0.099, 0.97, 8.0, null], "600 K": [0.095, 0.9, 7.7, null], "900 K": [0.26, 0.88, 7.4, null]}, "third": {"300 K": [0.059, 0.58, 5.1, null], "600 K": [0.058, 0.56, 5.0, null], "900 K": [0.17, 0.56, 4.9, null]}}, "undoped_seebeck_coefficient_microvolt_per_K": {"300 K": -551, "600 K": -340, "900 K": -263}, "undoped_seebeck_coefficient_with_scattering_by_density_of_states_microvolt_per_K": {"300 K": -866, "600 K": -490, "900 K": -342}, "undoped_seebeck_coefficient_by_axis_microvolt_per_K": {"best conducting": {"300 K": -478, "600 K": -328, "900 K": -263}, "second": {"300 K": -634, "600 K": -368, "900 K": -276}, "third": {"300 K": -556, "600 K": -318, "900 K": -245}}, "undoped_conductivity_over_relaxation_time_1e18_per_ohm_m_s": {"300 K": 2.9e-05, "600 K": 0.018, "900 K": 0.21}, "undoped_conductivity_over_relaxation_time_by_axis_1e18_per_ohm_m_s": {"best conducting": {"300 K": 3.8e-05, "600 K": 0.023, "900 K": 0.25}, "second": {"300 K": 3.2e-05, "600 K": 0.02, "900 K": 0.22}, "third": {"300 K": 1.9e-05, "600 K": 0.013, "900 K": 0.15}}, "undoped_carriers_of_each_sign_per_cm3": {"300 K": 250000000000000.0, "600 K": 1.8e+17, "900 K": 2.3e+18}, "fermi_level_above_the_conduction_band_bottom_eV": {"300 K": [-0.04, 0.04, 0.22, null], "600 K": [-0.13, 0.0, 0.21, null], "900 K": [-0.17, -0.06, 0.19, null]}, "conductivity_mass_in_electron_masses": {"300 K": [0.31, 0.32, 0.39, null], "600 K": [0.34, 0.34, 0.4, null], "900 K": [0.37, 0.37, 0.42, null]}, "seebeck_mass_in_electron_masses": {"300 K": [0.31, 0.31, 0.33, null], "600 K": [0.31, 0.31, 0.34, null], "900 K": [0.33, 0.33, 0.35, null]}, "highest_power_factor_over_relaxation_time_1e10_W_per_m_K2_s": {"300 K": 2.3, "600 K": 6.0, "900 K": 11}, "doping_at_that_power_factor_per_cm3": {"300 K": 1e+19, "600 K": 4e+19, "900 K": 9e+19}, "seebeck_coefficient_at_that_power_factor_microvolt_per_K": {"300 K": -143, "600 K": -137, "900 K": -134}, "gap_of_these_bands_eV": 0.55}, "structure": {"cell": {"a": 14.402, "b": 5.574, "c": 9.494, "beta": 102.79}, "sites": [["Ba", "4e", 0, 0.2827, 0.25], ["Ba", "8f", 0.1684, 0.2383, 0.6292], ["Cu", "4c", 0.25, 0.25, 0], ["Cu", "8f", 0.0743, 0.2315, 0.9413], ["N", "4a", 0, 0, 0], ["N", "8f", 0.1587, 0.457, 0.8942]], "relaxed_in": "r²SCAN", "starting_structure": "a measured one from the Crystallography Open Database"}, "ground_state": {"method": "r²SCAN", "program": "dft", "energy_above_hull_meV_per_atom": 0, "magnetic_order": "none"}, "notes_on_the_results": {"notes": ["The bands are r²SCAN's, corrected by a fit to HSE06's own levels at 48 k-points. Near the edges the fit misses a point that is left out of it by about 13 meV, on average.", "The bands have a gap of 0.55 eV, against next to no gap or overlap in r²SCAN with spin–orbit coupling. HSE06 was made self-consistent on a thin k-mesh, which can widen a narrow gap by about 0.05 eV.", "Within 0.3 eV of their bottom, the conduction bands have minima at the zone-boundary point k = (1, 0, 0) (one valley). Here k is in the reciprocal axes of the conventional cell. Valleys with a barrier of under 15 meV between them count as one.", "If the real crystal has a gap, even HSE06 may leave it too narrow or closed, since the structure was relaxed without one, which can move the bonds that set it.", "The undoped crystal's own electrons and holes change the coefficient by 10 μV/K or more up to 10¹⁸ per cm³ at 600 K and up to 10¹⁹ at 900 K, and the second set's often at heavier doping and lower temperature too. Those values hang on the gap, and on giving electrons and holes the same relaxation time.", "A null Seebeck coefficient at one doping is where the Fermi level would lie over 0.5 eV beyond the gap, which wasn't calculated.", "The remaining notes are on the crystal's structure and ground state.", "The ground state's bands, in r²SCAN, touch or overlap only slightly, and that functional can close a real gap."]}, "run_times": {"this_property": ["r²SCAN+SOC single point with band energies, 7 runs (18 atoms, 162 k-points): from 43 s (bands at 6 k-points) to 67 s (bands at 46 k-points) on 16 vCPUs (AMD EPYC), summing to 6.8 min.", "Gaussian-process model of a hybrid's correction to the bands, 4 runs: 1 to 2 s each on 4 vCPUs (AMD EPYC), summing to 5 s.", "HSE06+SOC single point with band energies, 7 runs (18 atoms, 15 k-points, bands at 6 k-points, light settings): 77 s to 1.8 min each on 32 vCPUs (AMD EPYC), summing to 9.8 min.", "BoltzTraP2, band interpolation and Boltzmann transport (18 atoms, 9 bands, 146 irreducible k-points): 9 s on 4 vCPUs (AMD EPYC).", "BoltzTraP2, band interpolation and search for valleys (18 atoms, 9 bands, 146 irreducible k-points): 6 s on 4 vCPUs (AMD EPYC).", "Together these used 7.1 vCPU-hours."]}}